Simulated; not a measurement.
{"property": "migration barrier of a dopant or an impurity", "host": "TaC", "host_structure": "rock-salt", "guest": "Mg", "defect": "Mg on a site of Ta, paired with a vacancy of Ta", "definition": "The highest point of the lowest path that was found on which the guest can travel without end in at least one direction, counted from the defect's lowest form (a form is a relaxed local minimum). As for diffusion in equilibrium, the path needn't pass through that form, though a guest that starts there has to get out of it first. Only paths on which the vacancy stays within 4.5 Å of the guest's site count, so the path has any way that the vacancy needs round the guest as well as their exchange. At most one host atom may be on a site of another element, and it has to stay near the guest. It leaves out the energy to form the vacancy.", "method": "Plane-wave PAW DFT in our DFT code, on the host's r²SCAN lattice, with the supercell fixed and all atoms free. Forms were relaxed from many starts and joined by climbing-image elastic bands, in r²SCAN at 420 eV, in 128 sites with 2×2×2 k-points. In all it took 33 relaxations and 36 bands in r²SCAN. r²SCAN's barrier is from single points on the deciding structures, at 520 eV with 4×4×4 k-points. It has no spin polarisation. There is no zero-point, thermal, spin–orbit or added dispersion term.", "known_errors": "r²SCAN missed 10 measured activation energies of solutes in Cu and Al by 0.23 eV on average (at worst 0.56 too low). No other host was checked. The search can miss a lower form or path. A second one, with other random starts and twice the effort, moved 3 of 97 barriers by over 0.1 eV. VASP, on the same structures, came within 0.02 eV of 18 r²SCAN barriers of closed-shell defects in hosts with a gap, on average, and 0.11 at worst.", "doubts": ["Some of these results are doubtful; see the notes after them."], "migration_barrier_eV": {"r2SCAN": 5.29}, "r2SCAN_barrier_is_for_travel": "in all three dimensions", "highest_hop_in_which_the_guest_moves": {"top_over_the_lowest_form_eV": {"r2SCAN": 2.94}, "top_over_its_own_lower_end_in_r2SCAN_as_relaxed_eV": 2.53}, "directions": {"about": "These are r²SCAN's as relaxed, and those by extent count from form A. Directions and planes are in the conventional cell, and stand for their equivalents, which together may span more dimensions than one path does. All but the lowest had a lighter search, and so are upper bounds.", "r2SCAN_barriers_by_extent_of_travel_eV": {"in all three dimensions": 5.12}}, "path": {"about": "Structures and energies here are r²SCAN's as relaxed, before the final single points, and energies count from form A. A letter stands for all of a form's copies by symmetry, and a hop may be taken either way. Up to five of the lowest forms are listed, with those on the path. Other atoms than those named may lie well off their sites.", "forms": {"A": {"r2SCAN_energy_eV": 0.0, "is": "Mg on a site of Ta, with a site of Ta empty 4.5 Å from its own. Nearest to the guest are 6 C at 2.24 to 2.27 Å."}, "B": {"r2SCAN_energy_eV": 0.35, "is": "Mg on a site of Ta, with a site of Ta empty 3.2 Å from its own. Nearest to the guest are 6 C at 2.24 to 2.32 Å."}, "C": {"r2SCAN_energy_eV": 2.3, "is": "Mg on a site of Ta, with a site of Ta empty 3.2 Å from its own. Nearest to the guest are 7 C at 2.16 to 2.36 Å."}, "D": {"r2SCAN_energy_eV": 2.39, "is": "Mg on a site of Ta, with a site of Ta empty 3.2 Å from its own. Nearest to the guest are 6 C at 2.25 to 2.35 Å."}, "E": {"r2SCAN_energy_eV": 2.47, "is": "Mg on a site of Ta, with a site of Ta empty 4.5 Å from its own. Nearest to the guest are 5 C at 2.25 to 2.29 Å."}}, "hops": [{"hop": 1, "between": ["B", "B"], "largest_moves": "Ta by 3.0 Å", "r2SCAN_energies_along_it_eV": [0.35, 0.94, 2.72, 4.54, 5.12, 4.54, 2.72, 0.94, 0.35], "is_the_highest": true}, {"hop": 2, "between": ["B", "B"], "largest_moves": "Mg by 3.0 Å", "r2SCAN_energies_along_it_eV": [0.35, 0.88, 2.28, 2.88, 2.47, 1.55, 0.69, 0.37]}], "a_sequence_of_hops_that_repeats": [1, 2], "at_the_highest_saddle": "Nearest to the guest are 6 C at 2.12 to 2.52 Å and 1 Ta at 2.56 Å.", "r2SCAN_top_of_the_lowest_path_found_that_passes_through_A_as_relaxed_eV": 5.53}, "r2SCAN_as_relaxed_by_sites_in_the_supercell_eV": {"128": 5.12}, "structures": {"about": "The cells are the host's r²SCAN ones. The atoms are those within 4.5 Å of the guest, in Å from it, as r²SCAN relaxed them. The saddle needn't lie beside the lowest form.", "space_group": "Fm-3m (225)", "conventional_cell_ang": [[4.462, 0.0, 0.0], [0.0, 4.462, 0.0], [0.0, 0.0, 4.462]], "supercell_ang": [[0.0, 8.924, 8.924], [8.924, 0.0, 8.924], [8.924, 8.924, 0.0]], "lowest_form": ["Mg 0.00 0.00 0.00", "C 0.00 0.00 2.24", "C 0.00 0.00 -2.24", "C 0.00 2.27 0.02", "C -2.27 0.00 0.01", "C 2.27 0.00 0.02", "C 0.00 -2.27 0.01", "Ta 0.01 2.20 -2.21", "Ta 2.20 0.00 -2.21", "Ta -2.21 -0.01 -2.21", "Ta 0.00 -2.21 -2.21", "Ta 2.21 2.21 0.01", "Ta -2.21 2.21 0.02", "Ta -2.21 -2.22 0.01", "Ta 2.21 -2.22 0.02", "Ta -2.15 -0.01 2.28", "Ta 0.00 -2.15 2.28", "Ta 2.15 0.00 2.29", "Ta 0.00 2.14 2.29", "C 2.23 2.23 -2.21", "C -2.23 -2.24 -2.21", "C -2.24 2.23 -2.21", "C 2.24 -2.24 -2.21", "C -2.23 2.23 2.25", "C 2.23 2.23 2.25", "C -2.23 -2.23 2.25", "C 2.23 -2.23 2.25", "Ta 0.00 0.00 -4.49", "Ta 0.00 4.49 0.02", "Ta 4.50 0.00 0.02", "Ta -4.50 0.00 0.02"], "highest_saddle": ["Mg 0.00 0.00 0.00", "C 0.13 -2.11 0.14", "C 0.13 0.18 -2.16", "C -2.16 0.18 0.13", "C 0.24 0.27 2.30", "C 2.30 0.27 0.24", "C -0.09 2.52 -0.09", "Ta 1.23 1.89 1.23", "Ta -2.09 0.17 -2.09", "Ta -2.12 -2.07 0.14", "Ta 0.14 -2.07 -2.12", "Ta 2.37 -2.04 0.14", "Ta 0.14 -2.04 2.37", "Ta 2.34 0.26 -2.08", "Ta -2.08 0.26 2.34", "Ta 0.18 2.42 -2.14", "Ta -2.14 2.42 0.18", "Ta 2.53 0.00 2.53", "C -2.09 -2.06 -2.09", "C 2.37 -2.03 -2.08", "C -2.08 -2.03 2.37", "C -2.12 2.42 -2.12", "C 2.39 -2.09 2.39", "C 2.37 2.42 -2.14", "C -2.14 2.42 2.37", "Ta 0.15 -4.30 0.15", "Ta 0.13 0.19 -4.37", "Ta -4.37 0.19 0.13", "C 2.57 2.45 2.57"]}, "notes_on_the_results": {"doubts": ["The lowest form has the vacancy as far from the guest as the definition allows, so they may repel, and be kept together only by the definition. r²SCAN's barrier counts from a separation of 4.5 Å, and leaves out any work to bring the vacancy there."]}, "warnings_in_any_run_including_those_set_aside": {"cutoff_below_recommended": "The cutoff of 420 eV is below the recommended 500 eV.", "neb_end_point": "The last end point has a residual force of 0.208 eV/Å, so the barrier from this end point is underestimated.", "barrier_in_doubt": "The path is highest at an end point, so it has no barrier, to the accuracy of force_tolerance."}, "run_times": ["a stretch of the search, which is many r²SCAN relaxations and elastic bands, in our DFT code, 6 runs (127 atoms): 1,227 to 7,578 s each on 16 vCPUs (AMD EPYC, Intel Xeon).", "r²SCAN single point, at the higher cutoff and on the finer mesh, in our DFT code, 3 runs (127 atoms): 367 to 387 s each on 16 vCPUs (AMD EPYC)."]}